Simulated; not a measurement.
{"formula": "Ca3GeO", "space_group": "Pm-3m", "property": "vacancy", "of": {"defect": "Ge vacancy", "charge": 0}, "method": {"name": "r²SCAN supercell, relaxed in a fixed cell", "program": "dft", "known_error": "In 25 pure metals the vacancy's energy was 0.3 eV from the measured one on average and up to 1.1 eV off, and five vacancies other than O's in compounds with a gap were 0.2 to 1.1 eV too low; no alloy or metallic compound was checked, and of magnetic compounds only two oxides, whose O vacancies were 0.3 and 0.9 eV too high."}, "notes": ["Only the neutral defect was calculated, though in a crystal with a gap a charged one may cost less.", "The remaining notes are on the crystal's structure and ground state.", "A measured crystal that otherwise matches it is reported with a distortion to a lower symmetry, which the calculated one lacks."], "caution": "The crystal's structure or ground state is in some doubt; see the notes after the results.", "values": {"formation_energy_with_its_atom_put_in_its_element_eV": null, "element_as": null, "change_of_net_moment_muB": null}, "structure": {"cell": {"a": 4.704}, "sites": [["Ca", "3c", 0, 0.5, 0.5], ["Ge", "1a", 0, 0, 0], ["O", "1b", 0.5, 0.5, 0.5]], "relaxed_in": "r²SCAN", "starting_structure": "a calculated one from the Materials Project"}, "ground_state": {"method": "r²SCAN", "program": "dft", "energy_above_hull_meV_per_atom": 0, "magnetic_order": "none"}, "notes_on_the_results": {"notes": ["Its energy isn't settled. The electrons or holes that it frees crowd the bands of so small a supercell, which can make its energy far too high. In a supercell of 60 atoms that repeats every 11.5 Å, the calculation gave 3.70 eV for the vacancy, against Ge (space group Fd-3m). That is after 0.66 eV was taken off, by an estimate, for electrons or holes that crowd the bands. A lone vacancy's energy in this crystal may be very different, so nothing here counts as a value. A learned potential (PET-OMat) gave DFT its first guess.", "The remaining notes are on the crystal's structure and ground state.", "In r²SCAN, a gap as narrow as this crystal's is often half the real one, or less."]}, "run_times": {"this_property": ["The learned potential PET-OMat, relaxations of a supercell with a vacancy (59 atoms, 1 defect position): 46 s on 16 vCPUs (AMD EPYC).", "r²SCAN relaxation in a fixed cell, 3 runs (8 k-points, 3 steps): from 41 s (59 atoms) to 6.0 min (59 atoms, spin-polarised) on 16 vCPUs (AMD EPYC), summing to 7.9 min.", "r²SCAN single point, 4 runs (59 atoms): from 19 s (8 k-points) to 77 s (8 k-points, spin-polarised) on 16 vCPUs (AMD EPYC), summing to 3.2 min.", "r²SCAN single point, 2 runs (5 atoms): 4 s (96 k-points) and 4 s (432 k-points) on 4 vCPUs (Intel Xeon).", "Together these used 3.2 vCPU-hours.", "Its runs, timed or not, include those on the perfect crystal, but not any shared ones behind its element's energy."]}}